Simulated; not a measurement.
{"formula": "Rh", "space_group": "P6_3/mmc", "property": "Bader charges", "method": {"name": "r²SCAN, with Bader's analysis of the density", "program": "our DFT code", "known_error": "In our tests on over 100 crystals, our DFT code's and VASP's mean charges of an element differed by 0.01 e in the median, and by about 0.3 e at most, in perchlorates, where our DFT code's match a calculation with all the electrons."}, "notes": ["A Bader charge is not an oxidation state: in a salt it's usually smaller, and in an alloy it also counts how the atoms share the space.", "Our own script averages the atoms' charges, and gives any maximum of the density on a bond between two like atoms of a non-metal or metalloid to those atoms.", "Electrons between the atoms, as in an electride, count as an atom's unless the density has a maximum there."], "caution": "The crystal's structure or ground state is in some doubt; see the notes after the results.", "structure": {"cell": {"a": 2.689, "c": 8.776}, "sites": [["Rh", "2a", 0, 0, 0], ["Rh", "2c", "1/3", "2/3", 0.25]], "relaxed_in": "r²SCAN", "starting_structure": "a calculated one from the Alexandria database"}, "values": {"mean_charges_e": {"Rh": 0.0}, "mean_basin_volumes_Å3": {"Rh": 13.7}}, "ground_state": {"method": "r²SCAN", "program": "our DFT code", "energy_above_hull_meV_per_atom": 22, "magnetic_order": "none"}, "notes_on_the_results": {"notes": ["The remaining notes are on the crystal's structure and ground state.", "Another structure of this formula, a measured one (COD 9008482) in space group Fm-3m, lies 22 meV per atom below the crystal."]}, "run_times": {"this_property": ["Our DFT code, r²SCAN single point with Bader charges (4 atoms, 5,000 k-points): 17 s on 4 vCPUs (AMD EPYC)."]}}